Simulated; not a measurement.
{"formula": "Mg3SnCl8", "space_group": "R-3m", "property": "band gap", "method": {"name": "HSE06, without phonons or spin–orbit coupling, but for the values that name the coupling", "program": "dft", "known_error": "In our tests on 31 oxides and halides of Zn, Cd, Ga, In, Ge, Sn or Sb, HSE06's gap was nearly always narrower than the measured one, by 0.55 eV on average."}, "notes": ["HSE06's band edges were sought on its k-mesh, at points where the ground state's bands lie at or near their edges, and where its own levels pointed to a narrower gap. So a place that symmetry doesn't fix is usually taken from those bands, and is only rough.", "The change that spin–orbit coupling makes to the gap is from HSE06 made self-consistent with it.", "Coordinates of k are in the reciprocal axes of the conventional cell."], "values": {"band_gap_eV": 3.98, "gap_type": "indirect", "valence_top_at": "near k = (0.38, 0.38, 0)", "conduction_bottom_at": "Γ", "least_direct_gap_eV": 4.47, "least_direct_gap_at": "zone-boundary point k = (0.5, 0, 0.5)", "band_gap_with_spin_orbit_eV": 3.92, "least_direct_gap_with_spin_orbit_eV": 4.41}, "structure": {"cell": {"a": 7.61, "c": 17.372}, "sites": [["Mg", "9d", 0.5, 0, 0.5], ["Sn", "3b", 0, 0, 0.5], ["Cl", "6c", 0, 0, 0.2457], ["Cl", "18h", 0.1505, 0.8495, 0.087]], "relaxed_in": "r²SCAN+rVV10", "starting_structure": "a calculated one from the Alexandria database"}, "ground_state": {"method": "r²SCAN+rVV10", "program": "dft", "energy_above_hull_meV_per_atom": 62, "band_gap_eV": 3.37, "band_gap_with_spin_orbit_eV": 3.31, "magnetic_order": "none"}, "notes_on_the_results": {"notes": ["The remaining notes are on the crystal's structure and ground state.", "The crystal's relaxation began in space group C2/m with 12 atoms in the primitive cell, and ended within 0.03 Å of the higher symmetry of space group R-3m."]}, "run_times": {"this_property": ["HSE06 single point with band energies, 2 runs (12 atoms): 14 s (16 k-points, bands at 2 k-points) and 35 s (3×3×3 k-mesh, bands at 4 k-points) on 16 vCPUs (Intel Xeon).", "HSE06+SOC single point with band energies (12 atoms, 16 k-points, bands at 2 k-points): 1.8 min on 16 vCPUs (Intel Xeon).", "Together these used 42 vCPU-minutes."]}}